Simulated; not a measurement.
{"formula": "GdPdZn", "space_group": "P-62m", "property": "plasma frequency and Fermi velocity", "method": {"name": "r²SCAN", "program": "The DFT code and BoltzTraP2 26.3.1", "known_error": "In our tests on 28 metals, its plasma frequencies missed the measured ones by 13% in the median and were mostly too high, most of all in the magnets Fe and FeSn, at 1.7 and 2.6 times the measured."}, "notes": ["BoltzTraP2 interpolated the bands from 1797 irreducible k-points. The sums over the Fermi surface are at 300 K, without spin–orbit coupling, averaged over magnetic domains. The plasma frequency is Drude's, unscreened. All electrons are taken to have one mean free path λ, which isn't calculated. Correlations that make electrons heavier are left out.", "These are the figures of the magnetic order that is given, and can change much with that order.", "The remaining notes are on the crystal's structure and ground state.", "A real form can lie above another if it is made at high pressure or temperature. DFT can also misrank two forms, as r²SCAN puts rutile above anatase, and hcp Co above bcc.", "A non-collinear magnetic order, of which none was calculated, may be lower.", "r²SCAN can choose the wrong magnetic order in a metal."], "caution": "The crystal's structure or ground state is in some doubt; see the notes after the results.", "values": {"plasma_frequency_eV": 2.79, "rms_fermi_velocity_1e5_m_per_s": 3.03, "resistivity_times_mean_free_path_1e-16_ohm_m2": 21.0, "lowest_plasma_frequency_eV": 2.42, "highest_plasma_frequency_eV": 3.4, "resistivity_times_mean_free_path_along_best_axis_1e-16_ohm_m2": 15.3, "resistivity_times_mean_free_path_along_worst_axis_1e-16_ohm_m2": 25.9}, "structure": {"cell": {"a": 7.306, "c": 3.866}, "sites": [["Gd", "3f", 0.4068, 0, 0], ["Pd", "1a", 0, 0, 0], ["Pd", "2d", "1/3", "2/3", 0.5], ["Zn", "3g", 0.753, 0, 0.5]], "relaxed_in": "r²SCAN", "starting_structure": "a calculated one from the Materials Project"}, "ground_state": {"method": "r²SCAN", "program": "dft", "energy_above_hull_meV_per_atom": 10, "magnetic_order": "antiferromagnetic"}, "notes_on_the_results": {"notes": ["The plasma frequency is 2.42 eV in the ab plane and 3.40 along c, with a root mean square of 2.79. On their own k-mesh, these sums have 0.64 states per eV and atom at the Fermi level.", "The resistivity times λ is 25.9 × 10⁻¹⁶ Ω m² in the ab plane and 15.3 along c, with a harmonic mean of 21.0.", "The remaining notes are on the crystal's structure and ground state.", "The crystal lies 10 meV per atom above another structure of this formula, one built by analogy with a form of CePdZn, in space group Pnma."]}, "run_times": {"this_property": ["r²SCAN single point with band energies, 20 runs (18 atoms, 384 k-points, spin-polarised): from 2.0 min (bands at 48 k-points) to 5.3 min (bands at 160 k-points) on 16 vCPUs, summing to 75 min.", "BoltzTraP2, band interpolation and Boltzmann transport, 5 runs (18 atoms, 16 bands): from 4 s (48 irreducible k-points) to 25 s (1,797 irreducible k-points) on 4 vCPUs (AMD EPYC), summing to 49 s.", "Together these used 20 vCPU-hours."]}}